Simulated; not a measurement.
{"formula": "KSr4Sb3O12", "space_group": "Im-3m", "property": "refractive index and optical absorption", "method": {"name": "r²SCAN by independent particles, moved to HSE06's gap, without excitons, local fields, phonons or spin–orbit coupling", "program": "dft", "known_error": "In our tests on 54 crystals with direct gaps over 1.2 eV, it missed the refractive index measured below the gap by 3% on average, while Abbe numbers were about a quarter too high, and absorption near the edge was often only half the measured."}, "notes": ["If p, d or f levels of Sb form a band edge, spin–orbit coupling mixes them, which can brighten a weak or forbidden transition, though not one that parity forbids.", "The remaining notes are on the crystal's structure and ground state.", "The gap in r²SCAN is typically 20 to 30% too narrow, by our tests."], "structure": {"cell": {"a": 8.286}, "sites": [["K", "2a", 0, 0, 0], ["Sr", "8c", 0.25, 0.25, 0.25], ["Sb", "6b", 0, 0.5, 0.5], ["O", "12d", 0.25, 0, 0.5], ["O", "12e", 0.2762, 0, 0]], "relaxed_in": "r²SCAN", "starting_structure": "a guess, made by putting other elements into a known structure and scaling its cell"}, "values": {"refractive_index_at_long_wavelengths": 1.87, "electronic_permittivity": 3.52, "refractive_index_at_589_nm": 1.91, "abbe_number": 40, "onset_of_direct_absorption_at_1_per_μm_eV": 5.03, "onset_above_band_gap_eV": 0.84, "onset_of_direct_absorption_at_10_per_μm_eV": 5.52, "direct_absorption_at_589_nm_per_μm": 0, "efficiency_of_an_ideal_solar_cell_0.5_μm_thick_by_direct_absorption_percent": 0.0}, "ground_state": {"method": "r²SCAN", "program": "dft", "energy_above_hull_meV_per_atom": 129, "magnetic_order": "none"}, "notes_on_the_results": {"notes": ["Every transition is moved up by 1.01 eV, which makes the least direct gap 4.25 eV, as in HSE06. The band gap in HSE06 is 4.19 eV, and without phonons nothing is absorbed between the two. The calculated cell is nearly 4 copies of a smaller one, whose bands it folds together, so the least direct gap here may be an indirect gap of that smaller cell.", "The transition across r²SCAN's least direct gap, at Γ in this cell's folded zone, is forbidden or nearly so: its Kane energy 2|p|²/m is under 0.01 eV. The first transition at that point whose mean Kane energy is 1 eV or more lies 0.78 eV higher.", "Direct absorption that is under 1 per μm, but can still matter in a thick piece, begins at the least direct gap of 4.25 eV.", "Up to 11 eV, the mean ε₂, smoothed by 0.1 eV, has peaks of 6.0 at 8.9 eV and 4.6 at 9.9 eV.", "The onsets share the error of HSE06's gap. In our tests on crystals other than halides to which it gave 4 to 6 eV, HSE06 missed 14 measured band gaps by 0.4 eV on average, nearly always too narrow, and 28 edges of absorption by as much, either way."]}, "run_times": {"this_property": ["HSE06 single point with band energies (20 atoms, 3×3×3 k-mesh, bands at 3 k-points): 11 s on 16 vCPUs (Intel Xeon).", "r²SCAN single point with independent-particle optics (20 atoms, 4×4×4 k-mesh, 164 bands, k·p interpolation between the k-points): 62 s on 4 vCPUs (Intel Xeon).", "r²SCAN single point with independent-particle optics (20 atoms, 4×4×4 k-mesh, 1 k-point for the optics, 52 empty bands): 19 s on 4 vCPUs (Intel Xeon).", "Together these used 8.3 vCPU-minutes."]}}